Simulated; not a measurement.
{"formula": "CaMg2", "space_group": "P6_3/mmc", "property": "electric field gradients and quadrupole couplings", "method": {"name": "r²SCAN", "program": "dft", "known_error": "In our tests on 74 crystals, 83 quadrupole couplings of various elements lay typically 10% from the measured ones, and within 25% four times in five, though small ones can be far off."}, "caution": "Some of these results are doubtful; see the notes after them.", "values": {"sites": null}, "structure": {"cell": {"a": 6.232, "c": 10.084}, "sites": [["Ca", "4f", "1/3", "2/3", 0.0619], ["Mg", "2a", 0, 0, 0], ["Mg", "6h", 0.8315, 0.663, 0.25]], "relaxed_in": "r²SCAN", "starting_structure": "a measured one from the Crystallography Open Database"}, "ground_state": {"method": "r²SCAN", "program": "dft", "energy_above_hull_meV_per_atom": 0, "magnetic_order": "none"}, "notes_on_the_results": {"notes": ["The gradients are for atoms at rest. Vzz is the tensor's principal value of largest size, in 10²¹ V/m², and η its asymmetry. C_Q is the size of eQVzz/h, for ²⁵Mg, which has spin 5/2 and Q = +199 mb (Stone, IAEA, INDC(NDS)-0833, 2021). A site's number counts its element's sites in the structure's order. None is given as a value, since a gradient at Mg didn't settle.", "The gradient at Mg1 didn't settle, since its Vzz of about −0.35 changes by 0.09 on a coarser mesh of k-points.", "The gradient at Mg2 didn't settle, since its Vzz of about −0.07 changes by 0.05 on a coarser mesh of k-points.", "Vzz at other sites: Ca +0.35.", "At another element's site that isn't called unsure, a coarser mesh of k-points may change the gradient by up to a quarter, or by 0.04 × 10²¹ V/m² where it is small."]}, "run_times": {"this_property": ["r²SCAN single point with electric field gradients (12 atoms, 700 k-points): 9 s on 16 vCPUs (Intel Xeon).", "r²SCAN single point with electric field gradients (12 atoms, 320 k-points): 8 s on 4 vCPUs (AMD EPYC).", "Together these used 2.9 vCPU-minutes."]}}